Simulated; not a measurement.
{"formula": "Li3Y2NpS6", "space_group": "C2/m", "property": "magnetic ordering temperature, exchange couplings and magnons", "method": {"name": "r²SCAN fit to collinear orders' energies, with a classical Monte Carlo", "program": "The DFT code and UppASD 6.0.2", "known_error": "Our tests had too few crystals with such spins to give its error."}, "notes": ["The couplings are from the energies of collinear orders, with the relaxed crystal held. 10 runs were made, in cells of up to 24 atoms. The k-meshes have 18 to 24 points.", "The Curie–Weiss temperature is much rougher than an ordering temperature, and can have the wrong sign where couplings compete.", "With the same couplings, quantum spins S would have mean-field and Curie–Weiss temperatures (S + 1)/S times as large as these classical ones.", "The remaining notes are on the crystal's structure and ground state.", "A partly filled 5f shell has several states in r²SCAN, and a calculation can end in one that is up to 0.1 eV per atom above the lowest, with another gap and another ranking of the magnetic orders.", "The ground state's moments on neptunium are the spins alone, without the orbital moments that spin–orbit coupling brings. The real moments on neptunium, and their order, may be quite different, or they may vanish.", "r²SCAN puts the filled 5f levels of neptunium too high and the empty ones too low, so the real gap may be much wider than r²SCAN's.", "With spin–orbit coupling a gap in r²SCAN is usually too narrow, so it needn't be nearer the real one than the gap without.", "r²SCAN can choose the wrong magnetic order, or give one to a crystal that really has none."], "values": {"neel_temperature_K": null}, "structure": {"cell": {"a": 6.846, "b": 11.867, "c": 6.575, "beta": 110.23}, "sites": [["Li", "2a", 0, 0, 0], ["Li", "4g", 0, 0.3285, 0], ["Y", "4h", 0, 0.1663, 0.5], ["Np", "2d", 0, 0.5, 0.5], ["S", "4i", 0.2434, 0, 0.7512], ["S", "8j", 0.2468, 0.17, 0.2495]], "relaxed_in": "r²SCAN", "starting_structure": "a calculated one from the Alexandria database"}, "ground_state": {"method": "r²SCAN", "program": "dft", "energy_above_hull_meV_per_atom": 13, "magnetic_order": "antiferromagnetic"}, "notes_on_the_results": {"notes": ["Because of the f moments of Np, none of the figures below is given as a value.", "They are fitted to E = −Σ J e·e over pairs of unit vectors, so a positive J favours parallel spins. There are 5 couplings, out to 8.6 Å, which take in those of longer bonds. They have as many terms as there are energies, so nothing tests the fit. The spins are Np 4.0 μB, by the orders' net moments. Spin–orbit coupling is left out, and the functional describes the f moments of Np badly, so what follows may be far from the truth.", "The chief couplings in meV, each with the first atom's number of such neighbours and how their spins lie: Np–Np −1.93 (2 at 6.57 Å, opposed), −1.39 (4 at 6.85 Å, opposed), +0.47 (2 at 6.85 Å, parallel), −0.57 (2 at 7.68 Å, opposed), +1.30 (4 at 8.64 Å, parallel).", "All of one atom's couplings add up to: Np +16.7 meV. In such a sum each counts as positive where it favours this order. In the model, parallel spins lie 11 meV per spin above this order, with the structure held.", "In the model this order is stable against every small turn, so no spiral, canting or other order lies lower.", "In a classical Monte Carlo (UppASD) it orders at 51 K, against 65 K in mean field. The Curie–Weiss temperature is −17 K for these classical spins.", "Magnons, by UppASD's linear spin-wave theory without anisotropy: their band is 11 meV wide, and long waves travel at 4.9 km/s in the fastest direction and 3.1 in the slowest."]}, "run_times": {"this_property": ["r²SCAN single point, 8 runs (24 atoms, spin-polarised): from 30 s (24 k-points) to 3.2 min (18 k-points) on 16 vCPUs (Intel Xeon), summing to 13 min.", "r²SCAN single point, 2 runs (24 atoms, 18 k-points, spin-polarised): 79 s to 2.7 min each on 4 vCPUs (Intel Xeon).", "UppASD, classical Heisenberg Monte Carlo temperature scan with the model's ground state and spin waves (2 spins and 14 couplings per cell, supercells of some thousands of spins): 14 s on 16 vCPUs (Intel Xeon).", "Together these used 3.8 vCPU-hours."]}}